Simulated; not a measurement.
{"formula": "Ca2YNbO6", "space_group": "C2/m", "property": "electric field gradients and quadrupole couplings", "method": {"name": "r²SCAN", "program": "dft", "known_error": "In our tests on 74 crystals, 83 quadrupole couplings of various elements lay typically 10% from the measured ones, and within 25% four times in five, though small ones can be far off."}, "notes": ["The gradients are for atoms at rest. Vzz is the tensor's principal value of largest size. A coupling is the size of eQVzz/h, for the isotope's tabulated quadrupole moment Q (Stone, IAEA, INDC(NDS)-0833, 2021). A site's number counts its element's sites in the structure's order.", "The remaining notes are on the crystal's structure and ground state.", "In a wide-gap oxide of Ti, V, Nb, Ta, Mo or W, the gap in r²SCAN is typically 0 to 15% below the measured edge of absorption, by our tests."], "caution": "The crystal's structure or ground state is in some doubt; see the notes after the results.", "structure": {"cell": {"a": 9.787, "b": 5.775, "c": 5.695, "beta": 124.26}, "sites": [["Ca", "4i", 0.2479, 0, 0.7188], ["Y", "2a", 0, 0, 0], ["Nb", "2d", 0, 0.5, 0.5], ["O", "4i", 0.2697, 0, 0.1468], ["O", "8j", 0.0693, 0.2605, 0.336]], "relaxed_in": "r²SCAN", "starting_structure": "a calculated one from the Alexandria database"}, "values": {"sites": {"Ca": {"Vzz_1e21_V_per_m2": -2.89, "asymmetry": 0.63, "isotope": "43Ca", "quadrupole_coupling_size_MHz": 2.85, "highest_NQR_line_MHz": 0.585}, "Y": {"Vzz_1e21_V_per_m2": -4.96, "asymmetry": 0.5}, "Nb": {"Vzz_1e21_V_per_m2": -2.26, "asymmetry": 0.02, "Vzz_axis": "at 49° to its shortest bond (to O)", "isotope": "93Nb", "quadrupole_coupling_size_MHz": 17.5, "highest_NQR_line_MHz": 2.91}, "O1": {"Vzz_1e21_V_per_m2": -0.99, "asymmetry": 0.73, "isotope": "17O", "quadrupole_coupling_size_MHz": 0.615, "highest_NQR_line_MHz": 0.17}, "O2": {"Vzz_1e21_V_per_m2": 1.4, "asymmetry": 0.51, "isotope": "17O", "quadrupole_coupling_size_MHz": 0.868, "highest_NQR_line_MHz": 0.249}}}, "ground_state": {"method": "r²SCAN", "program": "dft", "energy_above_hull_meV_per_atom": 41, "magnetic_order": "none"}, "notes_on_the_results": {"notes": ["By Löwdin's projections, Nb's d orbitals hold 3.04 electrons, and dxy + dx²−y² − (dxz + dyz)/2 − dz² is 0.00, with z along the axis of Vzz. These counts move charge from anions to cations, so they compare only between sites with like neighbours, and to about 0.03 electron. A positive imbalance makes Vzz more positive, but uneven p orbitals, which aren't counted, often outweigh it.", "The remaining notes are on the crystal's structure and ground state.", "Another structure of this formula, one from the Materials Project in space group P2_1/c, lies 31 meV per atom below the crystal."]}, "run_times": {"this_property": ["r²SCAN single point with electric field gradients (10 atoms, 300 k-points): 12 s on 4 vCPUs (AMD EPYC).", "r²SCAN single point (10 atoms, 300 k-points): 18 s on 4 vCPUs (AMD EPYC).", "Together these used 2.0 vCPU-minutes."]}}